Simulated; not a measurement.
{"formula": "AgCu2MgO2(SeO4)2", "space_group": "P1", "property": "relaxed structure and formation energy", "method": {"name": "r²SCAN+U (U = 3 eV on Cu)", "program": "dft", "known_error": "On oxides, oxysalts and halides of mono- and divalent Cu in our tests, each left out of the fit of its elements' energies, it missed measured formation enthalpies by 0.02 eV per atom on average. Its competing phases and elements may have used any of our builds. Put on one zero, their energies agreed within 0.13 meV per atom in nine of ten, but about one magnetic run in fifty ended in another state."}, "notes": ["A learned potential took the relaxation's first steps, and DFT finished it. No distortion of lower symmetry was looked for, except any that an order of spins or orbitals brings, so the crystal may be unstable against one.", "The hull is built from a list of measured and predicted phases of these elements, in the same method. Most of those were relaxed by a learned potential and then loosely by DFT, which in a few left the potential's cell as it was.", "The energies of the metals with a U, and of O₂, F₂ and Cl₂, each have a shift that is fitted to measured formation enthalpies.", "A label such as Cu1 counts that element's sites, in the structure's order.", "Its gap is called direct or indirect in the zone of the magnetic cell, which is twice as large as the crystal's primitive cell and folds its bands.", "In our tests on ten oxides and oxychlorides of divalent Cu, the gap in r²SCAN with a U missed measured ones by 0.4 eV on average, and was from 1.0 too narrow to 0.4 too wide.", "r²SCAN+U can choose the wrong magnetic order, or give one to a crystal that really has none.", "Where Cu is beyond divalent, the gap and the moments can be false: r²SCAN with a U gave both to LaCuO₃, whose films are paramagnetic metals (Wang et al., arXiv:2504.07369, 2025)."], "caution": "Some of these results are doubtful; see the notes after them.", "structure": {"cell": {"a": 5.744, "b": 5.968, "c": 7.284, "alpha": 102.06, "beta": 100.27, "gamma": 113.8}, "sites": [["Ag", "1a", 0, 0, 0], ["Cu", "1a", 0.0959, 0.1478, 0.5771], ["Cu", "1a", 0.5911, 0.6411, 0.5585], ["Mg", "1a", 0.0276, 0.5491, 0.3956], ["Se", "1a", 0.5081, 0.9477, 0.2476], ["Se", "1a", 0.6784, 0.3314, 0.8655], ["O", "1a", 0.2717, 0.4948, 0.5984], ["O", "1a", 0.3151, 0.0867, 0.2745], ["O", "1a", 0.3523, 0.1795, 0.8181], ["O", "1a", 0.4012, 0.7169, 0.3595], ["O", "1a", 0.4967, 0.8208, 0.0268], ["O", "1a", 0.7757, 0.5696, 0.7605], ["O", "1a", 0.7908, 0.1321, 0.7761], ["O", "1a", 0.816, 0.1713, 0.3772], ["O", "1a", 0.8263, 0.4738, 0.1005], ["O", "1a", 0.904, 0.789, 0.5033]], "relaxed_in": "r²SCAN+U (U = 3 eV on Cu)", "before_relaxation": {"source": "a calculated one from the Materials Project", "space_group": "Cm", "cell": {"a": 9.981, "b": 6.457, "c": 8.516, "beta": 125.25}, "sites": [["Ag", "2a", 0, 0, 0], ["Cu", "4b", 0.1977, 0.249, 0.4433], ["Mg", "2a", 0.5459, 0, 0.6141], ["Se", "2a", 0.162, 0, 0.764], ["Se", "2a", 0.7339, 0, 0.1347], ["O", "2a", 0.31, 0, 0.4987], ["O", "2a", 0.3114, 0, 0.9917], ["O", "2a", 0.5988, 0, 0.4159], ["O", "2a", 0.6095, 0, 0.8961], ["O", "2a", 0.9318, 0, 0.2148], ["O", "2a", 0.9724, 0, 0.7143], ["O", "4b", 0.1678, 0.2194, 0.6516], ["O", "4b", 0.1951, 0.2802, 0.2147]]}}, "values": {"formation_energy_eV_per_atom": -0.943, "energy_above_hull_meV_per_atom": 121, "band_gap_eV": 0.61, "gap_is_direct": false, "least_direct_gap_eV": 0.67, "density_g_per_cm3": 4.49, "volume_Å3_per_atom": 13.35, "magnetic_order": "antiferromagnetic", "kind_of_order_is_decided_in_this_method": false, "net_moment_μB_per_formula_unit": 0.0, "dimensions_of_bonding": 3, "is_polar": true, "nearest_neighbours_Å": {"Se–O": 1.61, "Cu–O": 1.79, "Mg–O": 1.93, "Ag–O": 2.25}, "neighbours": {"Ag": "5 O at 2.25 to 2.71 Å [2 more O at 3.18 to 3.23 Å]", "Cu1": "5 O (4 at 1.86 to 2.04 and 1 at 2.45 Å) [1 more O at 2.76 Å]", "Cu2": "4 O at 1.79 to 1.90 Å [CuO₄ square, angles 83 to 96°]", "Mg": "5 O at 1.93 to 2.11 Å", "Se1 and Se2": "4 O at 1.61 to 1.70 Å [SeO₄ tetrahedron, angles 103 to 117°]", "O1 and O10": "2 Cu at 1.79 to 1.87 Å and 1 Mg at 1.93 to 2.02 Å", "O2": "1 Se at 1.65 Å and 1 Ag at 2.25 Å (Se–O–Ag 116°)", "O3 and O6": "1 Se at 1.65 to 1.70 Å, 1 Cu at 1.88 to 2.00 Å (Se–O–Cu 124 to 132°) and 1 Ag at 2.44 to 2.61 Å", "O4 and O8": "1 Se at 1.67 to 1.70 Å, 1 Cu at 1.90 to 2.04 Å and 1 Mg at 2.05 to 2.06 Å", "O5": "1 Se at 1.61 Å and 1 Ag at 2.71 Å (Se–O–Ag 109°)", "O7": "1 Se at 1.64 Å, 1 Ag at 2.31 Å and 1 Cu at 2.45 Å", "O9": "1 Se at 1.63 Å and 1 Mg at 2.11 Å"}, "shortest_distances_of_other_pairs_Å": {"Cu–Mg": 3.02, "Cu–Cu": 3.19, "Ag–Cu": 3.29, "Ag–Mg": 3.81}, "lowest_mixture_of_other_formulas": [{"formula": "MgSeO4", "space_group": "Cmcm", "share_of_atoms": 0.375, "formation_energy_eV_per_atom": -1.665, "structure_is_from": "the Materials Project"}, {"formula": "Ag2SeO4", "space_group": "Fddd", "share_of_atoms": 0.219, "formation_energy_eV_per_atom": -0.624, "structure_is_from": "the Materials Project"}, {"formula": "CuO", "space_group": "C2/c", "share_of_atoms": 0.188, "formation_energy_eV_per_atom": -0.813, "structure_is_from": "the Materials Project"}, {"formula": "CuSeO4", "space_group": "Pnma", "share_of_atoms": 0.188, "formation_energy_eV_per_atom": -0.8, "structure_is_from": "the Materials Project"}, {"formula": "O2", "share_of_atoms": 0.031}], "energy_above_that_mixture_meV_per_atom": 121}, "notes_on_the_results": {"notes": ["The crystal's relaxation began in space group Cm with 16 atoms in the primitive cell, and didn't keep that symmetry.", "Through its 5 O, Ag shares an edge with 1 Cu, and corners with 1 Cu and 5 Se. Through its 5 O, Cu1 shares edges with 1 Ag and 1 Mg, and corners with 2 Cu (Cu–O–Cu 120 to 123°), 1 Mg and 3 Se. Through its 4 O, Cu2 shares an edge with 1 Mg, and corners with 1 Ag, 2 Cu (Cu–O–Cu 120 to 123°), 1 Mg and 2 Se. Through its 5 O, Mg shares edges with 2 Cu, and corners with 2 Cu and 3 Se. Through its 4 O, Se1 shares corners with 2 Ag, 2 Cu and 2 Mg. Through its 4 O, Se2 shares corners with 3 Ag, 3 Cu and 1 Mg.", "The formation energy is relative to fcc Ag, Cu's fitted energy, hcp Mg, trigonal Se and O₂'s fitted energy.", "Another structure of this formula, one from the Materials Project in space group Cm, lies 6 meV per atom above the crystal.", "The magnetic order is undecided, since the lowest states are too close to rank with confidence.", "Occupations of the d shells' natural orbitals, out of 1 for each spin, with U = 3 eV on Cu: Cu2, majority 1.00, 0.99 × 2, 0.98, 0.64 and minority 1.00, 0.99 × 2, 0.98, 0.62; Cu1, majority 1.00, 0.99 × 3, 0.97 and minority 1.00, 0.99, 0.98 × 2, 0.34.", "The electrons with a U may settle in several states, and this is the lowest that a search found in this cell."]}, "run_times": {"relaxation_and_ground_state": ["The learned potential PET-MAD, first guess at the structure, which DFT may not use (16 atoms): 14 s on 4 vCPUs (AMD EPYC).", "r²SCAN+U single point, 3 runs (16 atoms): from 21 s (100 k-points, light settings) to 31 s (48 k-points, spin-polarised) on 4 vCPUs (AMD EPYC), summing to 79 s.", "r²SCAN+U single point, 57 runs: from 12 s (16 atoms, 100 k-points, light settings) to 3.1 min (32 atoms, 144 k-points, spin-polarised) on 16 vCPUs (AMD EPYC), summing to 46 min.", "r²SCAN+U search for the lowest filling of the orbitals, 6 runs (spin-polarised, light settings): from 34 s (16 atoms, 18 k-points) to 7.5 min (32 atoms, 8 k-points) on 4 vCPUs, summing to 16 min.", "r²SCAN+U search for the lowest filling of the orbitals (32 atoms, 8 k-points, spin-polarised, light settings): 43 s on 16 vCPUs (Intel Xeon).", "r²SCAN+U relaxation, 8 runs (spin-polarised): from 46 s (16 atoms, 100 k-points, 7 steps) to 11 min (32 atoms, 105 k-points, 22 steps) on 16 vCPUs (AMD EPYC), summing to 30 min.", "r²SCAN+U relaxation, 5 runs (spin-polarised): from 47 s to 1.8 min (both of those: 32 atoms, 48 k-points, 2 steps) on 16 vCPUs (Intel Xeon), summing to 6.2 min.", "r²SCAN+U single point, 35 runs (spin-polarised): from 14 s (32 atoms, 18 k-points, light settings) to 4.8 min (32 atoms, 128 k-points) on 16 vCPUs (Intel Xeon), summing to 51 min.", "r²SCAN+U single point, 3 runs: from 54 s (16 atoms, 100 k-points, light settings) to 91 s (32 atoms, 24 k-points, spin-polarised) on 4 vCPUs (Intel Xeon), summing to 3.5 min.", "r²SCAN+U single point with band energies, 2 runs (32 atoms, 96 k-points, spin-polarised): 1.9 min (bands at 22 k-points) and 4.7 min (bands at 197 k-points) on 16 vCPUs (Intel Xeon).", "Together these used 39 vCPU-hours."]}}